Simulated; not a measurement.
{"formula": "LaPtAuIn2", "space_group": "P4/nmm", "property": "Bader charges", "method": {"name": "r²SCAN, with Bader's analysis of the density", "program": "our DFT code", "known_error": "In our tests on over 100 crystals, our DFT code's and VASP's mean charges of an element differed by 0.01 e in the median, and by about 0.3 e at most, in perchlorates, where our DFT code's match a calculation with all the electrons."}, "notes": ["A Bader charge is not an oxidation state: in a salt it's usually smaller, and in an alloy it also counts how the atoms share the space.", "Our own script averages the atoms' charges, and gives any maximum of the density on a bond between two like atoms of a non-metal or metalloid to those atoms.", "Electrons between the atoms, as in an electride, count as an atom's unless the density has a maximum there.", "The values leave out spin–orbit coupling."], "values": {"mean_charges_e": {"La": 1.65, "Pt": -1.55, "Au": -0.89, "In": 0.39}, "mean_basin_volumes_Å3": {"La": 23.8, "Pt": 28.0, "Au": 26.0, "In": 19.8}}, "structure": {"origin_choice": 2, "cell": {"a": 4.575, "c": 11.217}, "sites": [["La", "2c", 0.25, 0.25, 0.257], ["Pt", "2c", 0.25, 0.25, 0.6325], ["Au", "2a", 0.75, 0.25, 0], ["In", "2b", 0.75, 0.25, 0.5], ["In", "2c", 0.25, 0.25, 0.8651]], "relaxed_in": "r²SCAN", "starting_structure": "a calculated one from the Open Quantum Materials Database"}, "ground_state": {"method": "r²SCAN", "program": "our DFT code", "energy_above_hull_meV_per_atom": 41, "magnetic_order": "none"}, "run_times": {"this_property": ["Our DFT code, r²SCAN single point with Bader charges (10 atoms, 384 k-points): 33 s on 4 vCPUs (AMD EPYC)."]}}